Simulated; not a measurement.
{"formula": "TlFe(CO3)2", "space_group": "R-3", "property": "magnetic ordering temperature, exchange couplings and magnons", "method": {"name": "r²SCAN+U (U = 2.5 eV on Fe) fit to collinear orders' energies, with a classical Monte Carlo", "program": "The DFT code and UppASD 6.0.2", "known_error": "On oxides and fluorides with a U it was mostly too low, and came within a quarter of the measured ordering temperature for 7 of 9 in our first test but only 1 of 11 in a second, where it gave 0.1 to 2 times the measured one, and it was far too high for a ferromagnetic iodide."}, "notes": ["These values belong to the calculated collinear order, which may well not be the real one, and another order would have others.", "The couplings are from the energies of collinear orders, with the relaxed crystal held. 14 runs were made, in cells of up to 40 atoms. The k-meshes have 20 to 49 points.", "The model leaves out anisotropy, which can hold a collinear order against a small gain.", "The Curie–Weiss temperature is much rougher than an ordering temperature, and can have the wrong sign where couplings compete.", "A coupling's neighbours are the number of such pairs that an atom of its first site has, on average.", "With the same couplings, quantum spins S would have mean-field and Curie–Weiss temperatures (S + 1)/S times as large as these classical ones.", "With a U the couplings and magnons may still be too strong. Classical spins order too low, which can hide that in the temperature.", "The values leave out spin–orbit coupling.", "The remaining notes are on the crystal's structure and ground state.", "A non-collinear magnetic order, of which none was calculated, may be lower.", "In our tests on oxides, the gap in r²SCAN with a U missed measured ones by 0.5 eV on average, and was about as often too wide as too narrow.", "r²SCAN+U can choose the wrong magnetic order, or give one to a crystal that really has none."], "caution": "Some of these results are doubtful; see the notes after them.", "structure": {"cell": {"a": 4.849, "c": 19.102}, "sites": [["Tl", "3a", 0, 0, 0], ["Fe", "3b", 0, 0, 0.5], ["C", "6c", 0, 0, 0.2256], ["O", "18f", 0.0453, 0.4341, 0.8941]], "relaxed_in": "r²SCAN+U (U = 2.5 eV on Fe)", "starting_structure": "a guess, made by putting other elements into another crystal's structure, and relaxing or resizing it with learned potentials"}, "values": {"neel_temperature_K": null, "mean_field_temperature_K": null, "curie_weiss_temperature_K": -94, "model_keeps_the_order": false, "magnon_bandwidth_meV": null, "mean_spins_with_what_they_induce_μB": {"Fe": 5.0}, "chief_couplings": [{"pair": "Fe–Fe", "distance_Å": 4.85, "neighbours": 6, "spins": "67% opposed", "J_meV": -3.95}, {"pair": "Fe–Fe", "distance_Å": 6.96, "neighbours": 6, "spins": "33% opposed", "J_meV": -0.04}, {"pair": "Fe–Fe", "distance_Å": 8.4, "neighbours": 6, "spins": "67% opposed", "J_meV": -0.03}, {"pair": "Fe–Fe", "distance_Å": 8.48, "neighbours": 6, "spins": "opposed", "J_meV": -0.04}]}, "ground_state": {"method": "r²SCAN+U", "program": "dft", "energy_above_hull_meV_per_atom": 0, "magnetic_order": "antiferromagnetic"}, "notes_on_the_results": {"notes": ["They are fitted to E = −Σ J e·e over pairs of unit vectors, so a positive J favours parallel spins. There are 4 couplings, out to 8.5 Å, which take in those of longer bonds. The fit misses the energies by 0.02 meV per spin, where those energies span 16 meV per spin.", "All of one atom's couplings add up to: Fe +8.11 meV. In such a sum each counts as positive where it favours this order. In the model, parallel spins lie 16 meV per spin above this order, with the structure held.", "Cooled in UppASD, the model ends in a spiral or canted state, 1.8 meV per spin below this order. That gain is 30.5% of the cooled state's energy. In that state the Fe–Fe pairs at 4.85 Å that are parallel in this order have a mean cosine of −0.50, and the Fe–Fe pairs at 4.85 Å that are opposed in this order have a mean cosine of −0.50.", "In a classical Monte Carlo (UppASD) the cooled state orders at 14 K, against 45 K in mean field. Since that state isn't the collinear order that was calculated, neither of its temperatures is given as a value. In one direction its order has next to no stiffness, since its layers or chains are hardly coupled or since couplings cancel, and a lone layer or chain of such spins never quite orders. So the Monte Carlo's figure is only an estimate: the temperature at which the order spreads across the finite sample that was simulated, or across one of its layers. Whether and where the real crystal orders would depend on its anisotropy and on quantum fluctuations, which are left out."]}, "run_times": {"this_property": ["r²SCAN+U single point, 12 runs (spin-polarised): from 5 s (20 atoms, 45 k-points) to 23 s (40 atoms, 3×3×3 k-mesh) on 16 vCPUs, summing to 2.4 min.", "r²SCAN+U single point, 2 runs (20 atoms, 49 k-points, spin-polarised): 10 to 11 s each on 4 vCPUs (Intel Xeon).", "UppASD, classical Heisenberg Monte Carlo temperature scan with the model's ground state (2 spins and 24 couplings per cell, supercells of some thousands of spins): 45 s on 16 vCPUs (AMD EPYC).", "Together these used 52 vCPU-minutes."]}}